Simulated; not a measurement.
{"formula": "Bi3PS3", "space_group": "P2_1/m", "property": "surface energy and band edges", "of": {"face": "(0 0 1)", "termination": "S, with Bi2P at 0.23 Å beneath it as cut"}, "method": {"name": "r²SCAN+rVV10 on a slab, with HSE06 for the band edges that are marked so", "program": "dft", "known_error": "In our tests on ten faces, ionisation energies were on average 0.4 eV off in HSE06 and 0.8 in r²SCAN, and up to 1.1 and 1.7 too low (MgO), and seven faces' affinities 0.3 and 0.4 eV off on average, and up to 0.9 and 1.2; the surface energy is untested."}, "notes": ["Layers, chains or molecules can stay where the learned potential left them, with forces under the limit, so the outer atoms' moves are unsure.", "The cut breaks 6.1 Bi–S (3.05 Å) bonds per nm², besides 6.1 Bi–P (3.32 Å) contacts, for the two new faces together.", "The slab is bare and stoichiometric. A learned potential (PET-OMat) chose its cut and starting positions, from which r²SCAN+rVV10 relaxed it, with its middle held. A reconstruction may have been missed.", "The remaining notes are on the crystal's structure and ground state.", "Without spin–orbit coupling, the gap in r²SCAN+rVV10 of a compound of Pb, Bi or Po can be far wider than the real one, as it is in PbTe and Bi₂Te₃.", "With spin–orbit coupling a gap in r²SCAN+rVV10 is usually too narrow, so it needn't be nearer the real one than the gap without."], "caution": "Some of these results are doubtful; see the notes after them.", "values": {"surface_energy_J_per_m2": 0.36, "ionisation_energy_eV": 4.6, "electron_affinity_eV": 3.94, "ionisation_energy_hse06_eV": 4.68, "electron_affinity_hse06_eV": 3.86, "gap_at_face_eV": 0.66, "tensile_surface_stress_averaged_over_directions_N_per_m": 0.0, "outer_atoms_move_out_from_slab_middle_A": {"S": 0.01}}, "structure": {"cell": {"a": 8.073, "b": 4.076, "c": 11.437, "beta": 99.78}, "sites": [["Bi", "2e", 0.0944, 0.25, 0.3549], ["Bi", "2e", 0.2275, 0.25, 0.8982], ["Bi", "2e", 0.5968, 0.25, 0.3552], ["P", "2e", 0.1687, 0.25, 0.6498], ["S", "2e", 0.0255, 0.25, 0.1279], ["S", "2e", 0.5409, 0.25, 0.124], ["S", "2e", 0.6688, 0.25, 0.6258]], "relaxed_in": "r²SCAN+rVV10", "starting_structure": "a calculated one from the Alexandria database", "slab": {"atoms": 28, "thickness_A": 22.5, "surface_cell": {"a": 4.08, "b": 8.07, "gamma": 90.0}}}, "ground_state": {"method": "r²SCAN+rVV10", "program": "dft", "energy_above_hull_meV_per_atom": 71, "magnetic_order": "none"}, "notes_on_the_results": {"notes": ["The values leave out spin–orbit coupling, which takes the crystal's gap from 0.66 to 0.00 eV, and can move both band edges. If it inverts the bands, the real face may have states that cross the gap.", "Another cut of this face gives 0.29 J/m².", "The remaining notes are on the crystal's structure and ground state.", "The crystal's relaxation moved far from the starting structure."]}, "run_times": {"this_property": ["The learned potential PET-OMat, first guess at the structure, which DFT may not use (14 atoms): 12 s on 4 vCPUs (AMD EPYC).", "The learned potential PET-OMat, screening and relaxations of candidate slabs, 3 runs (at most 128 atoms): from 47 s (1 face) to 3.5 min (16 faces) on 16 vCPUs (AMD EPYC), summing to 5.3 min.", "r²SCAN+rVV10 relaxation in a fixed cell, 8 runs (cell with vacuum): from 21 s (14 atoms, 18 k-points, 6 steps) to 77 s (42 atoms, 12 k-points, 9 steps) on 16 vCPUs (Intel Xeon), summing to 5.0 min.", "r²SCAN+rVV10 single point, 4 runs (14 atoms, cell with vacuum): from 14 s (8 k-points) to 25 s (28 k-points) on 4 vCPUs (Intel Xeon), summing to 79 s.", "r²SCAN+rVV10 single point, 11 runs: from 7 s (14 atoms, 84 k-points) to 57 s (42 atoms, 21 k-points, cell with vacuum) on 16 vCPUs (Intel Xeon), summing to 4.0 min.", "r²SCAN+rVV10 single point with band energies, 4 runs (cell with vacuum): from 45 s (28 atoms, 28 k-points, bands at 26 k-points) to 77 s (42 atoms, 21 k-points, bands at 21 k-points) on 16 vCPUs (Intel Xeon), summing to 3.7 min.", "r²SCAN+rVV10 single point with band energies, 2 runs (14 atoms, 48 k-points, bands at 1 k-point): 53 s each on 4 vCPUs (Intel Xeon).", "HSE06 single point with band energies (14 atoms, 48 k-points, bands at 5 k-points): 52 s on 16 vCPUs (Intel Xeon).", "HSE06 single point, 4 runs (8 k-points, cell with vacuum): from 21 s (14 atoms) to 2.2 min (28 atoms) on 16 vCPUs (Intel Xeon), summing to 4.8 min.", "Together these used 6.5 vCPU-hours.", "These runs were for 4 cuts of its faces together."]}}